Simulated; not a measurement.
{"material": "amorphous Ga₀.₇La₀.₃O₁.₅ on monolayer WS₂", "family": "amorphous insulators on monolayer channels", "design": {"channel": "WS2", "host": "Ga", "guest": "La", "share": 0.3, "nitrogen": 0}, "what": "one periodic stack of amorphous Ga₀.₇La₀.₃O₁.₅ and monolayer WS₂, with two interfaces", "formula": "Ga35La15W12H8O79S24", "method": "A stack is periodic, with one perfect trigonal prismatic sheet of 12 formula units between the two faces of a film of the insulator. The film was melted and quenched alone by the learned potential PET-MAD, with every mass set to 25 u, and four hydrogens on each face, which extra anions balance (two H₂O in an oxide). Restraints kept it within 21 Å, the anions apart, and each hydrogen on an anion near its face. That potential, with D3's dispersion, laid the sheet on the film and set the stack's height. Then r²SCAN+rVV10 relaxed its atoms for up to about eight steps at Γ, and r²SCAN at one other k-point lined up the sheet and the film's middle by the potentials at their atoms. The insulator's edges are medians over 6 cells of the glass alone, which PET-MAD quenched and r²SCAN relaxed. They are from PBE0 with 1/ε∞ of exact exchange, in one snapshot of PET-MAD's zero-point and 300 K vibrations. The sheet is cut from the 2H crystal, as r²SCAN+rVV10 relaxes that. Its edges are the free sheet's in HSE06, each moved as spin–orbit coupling moves r²SCAN's. The code is our DFT code, but for the crystal, the spin–orbit shifts and the glass's ε∞, which are VASP's.", "check_against_measurements": {"summary": "This method failed its check, against 20 barriers for holes by photoemission on MoS₂ and WS₂ of one or more layers. A change of insulator was 1.31 eV off (root mean square), where 0.5 was allowed and predicting no change gives 1.28. The values were 1.0 eV off, and the worst, one each of TiO₂ and ZnO, 2.5 eV. Three changes of channel on silica were 0.95 eV off, against 0.57. Six conduction edges by internal photoemission were from 0.4 eV too low to 1.4 eV too high. These figures are from before hydrogen was tethered to the anions in the melt. The channel's gap, which the barrier for electrons subtracts, is unchecked, as are the density, the permittivity and the bonds.", "properties": {}}, "caveats": ["The barriers rest on the dipoles of the film's faces, which the potential and the assumed amount of hydrogen set, and the standard errors leave that out. The potential feels no long-range field, and nothing keeps a film unpolarised. So a stack's barriers are for the film's middle, between faces whose own can differ by 2 eV. An insulator that is grown on a sheet may meet it quite differently, and its screening of the sheet's gap isn't included.", "A stack has a gap if r²SCAN gives it over 0.3 eV at its one k-point. The others are averaged in, and the mean is unsound if they are the majority.", "By our own rule, a cell is partly crystallised if its cations' strongest Bragg peak is over half a perfect crystal's. Glassy ones have 0.15 to 0.4 of it, and some lie between.", "The hybrid's gaps of these glasses can miss those of real films by about 2 eV either way. Silica's is 9.9 eV against a measured 8.9 (Afanas'ev and Stesmans, 2000).", "The quick quench leaves defects in some films, such as molecules of water, or silicon with under four anions."], "this_stack": {"electron_barrier_ev": 1.074, "hole_barrier_ev": 1.901, "r2scan_gap_at_one_k_point_ev": 2.204}, "mean_of_all_stacks": {"electron_barrier_ev": 1.283, "hole_barrier_ev": 1.693, "percent_with_a_gap": 100.0}, "partly_crystallised": false, "strongest_bragg_peak_of_the_cations": 0.165, "closest_pair_across_without_hydrogen": {"atoms": "S–O", "angstrom": 2.77}, "hydrogens_on_no_anion": 0, "quench_ps": 15.3, "structure_from_learned_potential": {"lattice_angstrom": [[10.97, 0.0, 0.0], [-5.485, 9.5, 0.0], [0.0, 0.0, 27.242]], "sites_fractional": [["W", 0.1692, 0.6642, 0.0678], ["S", 0.8368, 0.3316, 0.0094], ["S", 0.8376, 0.3314, 0.124], ["W", 0.335, 0.9981, 0.068], ["S", 0.004, 0.6643, 0.0099], ["S", 0.0028, 0.6644, 0.1247], ["W", 0.1696, 0.1641, 0.0667], ["S", 0.8366, 0.8306, 0.0093], ["S", 0.8368, 0.832, 0.1242], ["W", 0.3369, 0.4976, 0.0667], ["S", 0.0037, 0.1652, 0.0089], ["S", 0.0031, 0.1649, 0.1238], ["W", 0.5045, 0.8322, 0.0678], ["S", 0.1709, 0.4994, 0.0096], ["S", 0.1698, 0.4965, 0.1237], ["W", 0.5028, 0.3308, 0.0665], ["S", 0.1701, 0.9974, 0.0098], ["S", 0.1682, 0.9982, 0.1249], ["W", 0.6705, 0.6657, 0.0669], ["S", 0.3369, 0.3315, 0.0093], ["S", 0.337, 0.3306, 0.1236], ["W", 0.8369, 0.9981, 0.0664], ["S", 0.5037, 0.6655, 0.0101], ["S", 0.5033, 0.664, 0.1245], ["W", 0.6708, 0.1642, 0.0667], ["S", 0.3361, 0.8326, 0.0121], ["S", 0.3363, 0.8309, 0.1254], ["W", 0.8376, 0.4981, 0.0671], ["S", 0.5027, 0.1634, 0.0098], ["S", 0.5038, 0.1644, 0.1235], ["W", 0.0032, 0.8311, 0.0671], ["S", 0.6704, 0.4982, 0.0097], ["S", 0.6698, 0.4986, 0.1237], ["W", 0.0034, 0.3309, 0.0665], ["S", 0.6687, 0.9971, 0.0093], ["S", 0.6724, 0.9993, 0.124], ["O", 0.4185, 0.9268, 0.6403], ["O", 0.09, 0.5039, 0.4284], ["O", 0.0753, 0.76, 0.2841], ["O", 0.2836, 0.0274, 0.4645], ["O", 0.6235, 0.2778, 0.5766], ["O", 0.3264, 0.453, 0.2244], ["O", 0.1021, 0.5808, 0.5257], ["Ga", 0.6648, 0.0669, 0.433], ["Ga", 0.7789, 0.2968, 0.6164], ["O", 0.1511, 0.3647, 0.7535], ["Ga", 0.9053, 0.4182, 0.3991], ["Ga", 0.601, 0.9666, 0.6341], ["O", 0.6319, 0.3178, 0.2226], ["O", 0.4968, 0.6885, 0.4036], ["Ga", 0.3603, 0.1749, 0.3102], ["O", 0.8887, 0.7893, 0.6307], ["La", 0.4029, 0.0229, 0.5519], ["Ga", 0.2682, 0.7465, 0.6468], ["O", 0.4908, 0.9458, 0.4068], ["Ga", 0.6475, 0.7672, 0.4459], ["Ga", 0.9244, 0.0084, 0.3947], ["O", 0.0324, 0.5464, 0.7662], ["O", 0.9485, 0.1143, 0.3387], ["La", 0.05, 0.3414, 0.5001], ["O", 0.4795, 0.444, 0.5628], ["O", 0.8007, 0.2267, 0.7706], ["La", 0.9689, 0.661, 0.6935], ["O", 0.8468, 0.5321, 0.3715], ["La", 0.1426, 0.1619, 0.6049], ["O", 0.498, 0.9848, 0.7602], ["O", 0.7304, 0.812, 0.24], ["O", 0.7665, 0.5677, 0.7443], ["La", 0.2511, 0.7965, 0.4352], ["Ga", 0.7457, 0.9905, 0.5348], ["O", 0.7985, 0.1475, 0.8688], ["O", 0.3534, 0.5407, 0.8409], ["La", 0.5774, 0.546, 0.238], ["O", 0.9991, 0.3121, 0.2348], ["O", 0.3632, 0.1605, 0.6226], ["O", 0.7741, 0.6089, 0.278], ["Ga", 0.4937, 0.8144, 0.3584], ["Ga", 0.471, 0.5998, 0.7889], ["O", 0.2472, 0.767, 0.8255], ["O", 0.0151, 0.4231, 0.3373], ["O", 0.1275, 0.3546, 0.5824], ["Ga", 0.9513, 0.5904, 0.5008], ["O", 0.9838, 0.0725, 0.6786], ["O", 0.6578, 0.9633, 0.3253], ["La", 0.9073, 0.4984, 0.2766], ["Ga", 0.3425, 0.8163, 0.767], ["O", 0.3798, 0.7378, 0.9172], ["Ga", 0.2352, 0.4771, 0.6281], ["O", 0.1265, 0.7655, 0.6194], ["O", 0.2284, 0.8032, 0.7139], ["La", 0.6659, 0.6658, 0.5807], ["O", 0.8658, 0.6439, 0.5481], ["Ga", 0.1391, 0.0513, 0.4879], ["O", 0.9353, 0.0713, 0.7918], ["O", 0.1289, 0.5905, 0.2297], ["O", 0.0768, 0.5263, 0.8679], ["La", 0.9921, 0.3077, 0.8212], ["O", 0.4328, 0.2156, 0.3741], ["O", 0.7054, 0.1438, 0.6617], ["O", 0.28, 0.7201, 0.357], ["O", 0.6135, 0.0124, 0.569], ["O", 0.3708, 0.6665, 0.7495], ["O", 0.7448, 0.9466, 0.4202], ["O", 0.2191, 0.1381, 0.736], ["O", 0.957, 0.8434, 0.7425], ["O", 0.8404, 0.4168, 0.4717], ["O", 0.7843, 0.1314, 0.4899], ["O", 0.5605, 0.9791, 0.2262], ["Ga", 0.5922, 0.146, 0.2541], ["O", 0.4158, 0.0617, 0.2817], ["La", 0.5017, 0.4723, 0.3769], ["O", 0.4553, 0.4505, 0.7504], ["O", 0.7053, 0.6402, 0.435], ["O", 0.7875, 0.2213, 0.3948], ["O", 0.6583, 0.8394, 0.646], ["La", 0.6955, 0.986, 0.8027], ["La", 0.9461, 0.8631, 0.2848], ["O", 0.8427, 0.4143, 0.6699], ["Ga", 0.8736, 0.6873, 0.4059], ["O", 0.6103, 0.4896, 0.6487], ["O", 0.7486, 0.2432, 0.2922], ["Ga", 0.2767, 0.3243, 0.7257], ["Ga", 0.2716, 0.6346, 0.8664], ["Ga", 0.8016, 0.1499, 0.3335], ["O", 0.6596, 0.7359, 0.7945], ["Ga", 0.82, 0.7185, 0.7869], ["Ga", 0.6223, 0.879, 0.2623], ["Ga", 0.5096, 0.3371, 0.6084], ["O", 0.1253, 0.9591, 0.5486], ["O", 0.63, 0.853, 0.8846], ["Ga", 0.8502, 0.9346, 0.6421], ["O", 0.9176, 0.6949, 0.8362], ["Ga", 0.7278, 0.2691, 0.5144], ["O", 0.3617, 0.826, 0.511], ["Ga", 0.1788, 0.5371, 0.7372], ["O", 0.8714, 0.3154, 0.5606], ["O", 0.162, 0.5572, 0.671], ["O", 0.2761, 0.4274, 0.3625], ["La", 0.2918, 0.8024, 0.2659], ["La", 0.3754, 0.063, 0.703], ["Ga", 0.1871, 0.5257, 0.3696], ["Ga", 0.0445, 0.6425, 0.8254], ["O", 0.4564, 0.3562, 0.4564], ["Ga", 0.0098, 0.7941, 0.58], ["Ga", 0.3738, 0.3934, 0.5065], ["Ga", 0.4396, 0.1851, 0.438], ["Ga", 0.0203, 0.0329, 0.7422], ["O", 0.575, 0.2742, 0.7191], ["Ga", 0.2922, 0.6497, 0.5352], ["O", 0.0277, 0.087, 0.45], ["O", 0.6583, 0.8039, 0.5134], ["Ga", 0.7433, 0.2713, 0.7164], ["O", 0.1736, 0.0983, 0.2935], ["O", 0.4632, 0.7291, 0.2928], ["O", 0.5649, 0.1569, 0.4771], ["O", 0.0121, 0.7303, 0.4534], ["O", 0.2925, 0.3675, 0.6602], ["Ga", 0.6025, 0.454, 0.7149], ["La", 0.1651, 0.3049, 0.2882], ["O", 0.4412, 0.3691, 0.2962], ["O", 0.8857, 0.0119, 0.5779], ["O", 0.3456, 0.658, 0.6012], ["O", 0.2135, 0.2245, 0.5206], ["O", 0.3123, 0.5192, 0.499], ["O", 0.9281, 0.8514, 0.3716], ["H", 0.9447, 0.2487, 0.2089], ["H", 0.1098, 0.498, 0.2189], ["H", 0.2812, 0.4776, 0.1992], ["H", 0.6101, 0.2979, 0.1883], ["H", 0.7862, 0.1031, 0.9004], ["H", 0.3465, 0.7936, 0.9335], ["H", 0.5355, 0.8143, 0.9013], ["H", 0.6417, 0.7723, 0.88]]}, "structure_after_r2scan": {"lattice_angstrom": [[10.97, 0.0, 0.0], [-5.485, 9.5, 0.0], [0.0, 0.0, 27.242]], "sites_fractional": [["W", 0.2008, 0.6789, 0.07], ["S", 0.8682, 0.3462, 0.0119], ["S", 0.8686, 0.346, 0.1273], ["W", 0.3675, 0.0134, 0.0706], ["S", 0.0353, 0.6791, 0.0118], ["S", 0.0345, 0.6799, 0.1275], ["W", 0.2019, 0.1798, 0.0693], ["S", 0.8684, 0.8458, 0.0113], ["S", 0.8692, 0.8474, 0.1269], ["W", 0.3679, 0.5124, 0.0695], ["S", 0.036, 0.1806, 0.0114], ["S", 0.0352, 0.1792, 0.1269], ["W", 0.536, 0.8471, 0.0703], ["S", 0.2012, 0.513, 0.012], ["S", 0.2009, 0.5118, 0.1269], ["W", 0.5347, 0.3461, 0.0693], ["S", 0.2023, 0.0129, 0.0121], ["S", 0.1997, 0.0128, 0.1276], ["W", 0.7019, 0.6811, 0.0693], ["S", 0.3687, 0.3466, 0.0116], ["S", 0.3687, 0.346, 0.1271], ["W", 0.8693, 0.0132, 0.0687], ["S", 0.5346, 0.6806, 0.0121], ["S", 0.5342, 0.6789, 0.1274], ["W", 0.7022, 0.179, 0.0696], ["S", 0.3686, 0.8486, 0.0141], ["S", 0.3675, 0.8455, 0.1282], ["W", 0.8691, 0.5132, 0.0696], ["S", 0.5343, 0.1785, 0.0122], ["S", 0.5352, 0.1791, 0.1269], ["W", 0.0348, 0.8459, 0.0693], ["S", 0.7021, 0.5136, 0.012], ["S", 0.7018, 0.5148, 0.1267], ["W", 0.0348, 0.3458, 0.0695], ["S", 0.7011, 0.0125, 0.0116], ["S", 0.7051, 0.0134, 0.1268], ["O", 0.4099, 0.9219, 0.6385], ["O", 0.0911, 0.501, 0.4286], ["O", 0.0346, 0.7526, 0.2795], ["O", 0.2771, 0.0263, 0.4619], ["O", 0.6179, 0.271, 0.5752], ["O", 0.3255, 0.4746, 0.2259], ["O", 0.0951, 0.5716, 0.5283], ["Ga", 0.6567, 0.0644, 0.4314], ["Ga", 0.7735, 0.2912, 0.6153], ["O", 0.1451, 0.3593, 0.7536], ["Ga", 0.9035, 0.4134, 0.4018], ["Ga", 0.5918, 0.961, 0.6318], ["O", 0.6424, 0.3408, 0.2264], ["O", 0.4968, 0.691, 0.3951], ["Ga", 0.3485, 0.1623, 0.308], ["O", 0.8827, 0.7872, 0.6296], ["La", 0.3959, 0.0194, 0.5496], ["Ga", 0.2606, 0.7414, 0.6454], ["O", 0.4853, 0.9456, 0.402], ["Ga", 0.636, 0.762, 0.4424], ["Ga", 0.9215, 0.0128, 0.3985], ["O", 0.0238, 0.5402, 0.7644], ["O", 0.9522, 0.1168, 0.3417], ["La", 0.0444, 0.3333, 0.5003], ["O", 0.4828, 0.4415, 0.5592], ["O", 0.7887, 0.219, 0.7696], ["La", 0.9602, 0.6552, 0.6919], ["O", 0.8537, 0.5363, 0.375], ["La", 0.137, 0.1561, 0.6049], ["O", 0.4898, 0.9761, 0.7595], ["O", 0.7136, 0.8042, 0.2357], ["O", 0.758, 0.5615, 0.7432], ["La", 0.2442, 0.7962, 0.4322], ["Ga", 0.7378, 0.9838, 0.5324], ["O", 0.7898, 0.1351, 0.8678], ["O", 0.3546, 0.5415, 0.8418], ["La", 0.5658, 0.542, 0.2378], ["O", 0.9752, 0.2521, 0.2351], ["O", 0.3582, 0.1579, 0.621], ["O", 0.7234, 0.6024, 0.2982], ["Ga", 0.492, 0.822, 0.3528], ["Ga", 0.4634, 0.5936, 0.7876], ["O", 0.2379, 0.7583, 0.8248], ["O", 0.0022, 0.4143, 0.3383], ["O", 0.1214, 0.3465, 0.5817], ["Ga", 0.9485, 0.5844, 0.5019], ["O", 0.9753, 0.0673, 0.6773], ["O", 0.6709, 0.9624, 0.3213], ["La", 0.8809, 0.5026, 0.287], ["Ga", 0.3324, 0.8087, 0.7661], ["O", 0.3531, 0.7243, 0.9196], ["Ga", 0.228, 0.4728, 0.6266], ["O", 0.1197, 0.7647, 0.6197], ["O", 0.2209, 0.7991, 0.7129], ["La", 0.661, 0.6629, 0.5786], ["O", 0.8599, 0.6378, 0.5482], ["Ga", 0.1359, 0.0506, 0.4883], ["O", 0.9263, 0.0642, 0.7898], ["O", 0.1056, 0.5595, 0.239], ["O", 0.0661, 0.5148, 0.8656], ["La", 0.9796, 0.2977, 0.8195], ["O", 0.4317, 0.2102, 0.37], ["O", 0.6975, 0.1372, 0.6604], ["O", 0.2625, 0.716, 0.3538], ["O", 0.6041, 0.0042, 0.5666], ["O", 0.3613, 0.659, 0.7489], ["O", 0.7378, 0.9449, 0.4199], ["O", 0.2109, 0.1316, 0.7334], ["O", 0.9487, 0.8367, 0.7415], ["O", 0.8374, 0.4121, 0.4717], ["O", 0.7754, 0.1269, 0.4888], ["O", 0.5992, 0.0175, 0.2188], ["Ga", 0.5921, 0.1559, 0.2534], ["O", 0.4098, 0.0558, 0.276], ["La", 0.5059, 0.4734, 0.37], ["O", 0.4478, 0.4447, 0.7495], ["O", 0.6953, 0.6352, 0.4332], ["O", 0.7834, 0.2179, 0.3944], ["O", 0.6502, 0.8349, 0.6443], ["La", 0.6848, 0.9775, 0.8004], ["La", 0.9176, 0.8719, 0.2901], ["O", 0.8347, 0.408, 0.6693], ["Ga", 0.8694, 0.6885, 0.4089], ["O", 0.6036, 0.485, 0.6472], ["O", 0.742, 0.2462, 0.2947], ["Ga", 0.2695, 0.3187, 0.7245], ["Ga", 0.2609, 0.6251, 0.8652], ["Ga", 0.8066, 0.1542, 0.3325], ["O", 0.6522, 0.7309, 0.7933], ["Ga", 0.8116, 0.712, 0.7858], ["Ga", 0.6179, 0.8899, 0.2564], ["Ga", 0.5057, 0.3335, 0.6063], ["O", 0.1207, 0.9552, 0.5478], ["O", 0.6, 0.8388, 0.8817], ["Ga", 0.8417, 0.931, 0.6403], ["O", 0.9094, 0.6875, 0.8349], ["Ga", 0.7209, 0.2627, 0.5135], ["O", 0.3514, 0.821, 0.5083], ["Ga", 0.1695, 0.5295, 0.7357], ["O", 0.8653, 0.3086, 0.5597], ["O", 0.1545, 0.5522, 0.6698], ["O", 0.2788, 0.435, 0.3561], ["La", 0.255, 0.7937, 0.2664], ["La", 0.3688, 0.0576, 0.7014], ["Ga", 0.1798, 0.5214, 0.3675], ["Ga", 0.0354, 0.6342, 0.824], ["O", 0.4467, 0.3546, 0.4507], ["Ga", 0.0034, 0.7905, 0.5792], ["Ga", 0.3736, 0.3928, 0.5037], ["Ga", 0.4336, 0.1844, 0.4348], ["Ga", 0.0123, 0.0261, 0.7404], ["O", 0.5664, 0.2684, 0.7181], ["Ga", 0.2868, 0.6459, 0.5333], ["O", 0.0213, 0.0923, 0.4543], ["O", 0.6488, 0.7972, 0.5107], ["Ga", 0.734, 0.2642, 0.7149], ["O", 0.1611, 0.0839, 0.2925], ["O", 0.4469, 0.7564, 0.2856], ["O", 0.5574, 0.1548, 0.475], ["O", 0.0078, 0.7274, 0.4559], ["O", 0.2857, 0.3642, 0.6593], ["Ga", 0.5946, 0.4487, 0.7133], ["La", 0.1612, 0.2993, 0.2856], ["O", 0.4222, 0.3518, 0.2906], ["O", 0.8781, 0.0073, 0.576], ["O", 0.3378, 0.6535, 0.5998], ["O", 0.2195, 0.2226, 0.5215], ["O", 0.3094, 0.5165, 0.4978], ["O", 0.9323, 0.8579, 0.3768], ["H", 0.8814, 0.2011, 0.2218], ["H", 0.0658, 0.4616, 0.2287], ["H", 0.2898, 0.5353, 0.2154], ["H", 0.6552, 0.3373, 0.1915], ["H", 0.7716, 0.0868, 0.8987], ["H", 0.3185, 0.7846, 0.9309], ["H", 0.5102, 0.8051, 0.9007], ["H", 0.6073, 0.7554, 0.877]]}, "definitions": "The barrier for holes is the channel's valence edge less the insulator's, and that for electrons is the insulator's conduction edge less the channel's. By our own rule, the glass's valence edge passes over one filled level for every 20 anions, which in oxides usually puts it 0.2 to 0.7 eV under the highest, and with nitrogen can put it further. Its conduction edge passes over up to as many empty levels that are spread over fewer than ten atoms.", "run_times": ["r²SCAN and HSE06 on the channel in our DFT code, 2 runs (3 to 12 atoms): 22 to 28 s each on 16 vCPUs (AMD EPYC, Intel Xeon).", "melt, quench and vibrations of the glass with PET-MAD, 6 runs (110 atoms): 2,266 to 2,457 s each on 4 vCPUs (AMD EPYC).", "r²SCAN relaxation of the glass in our DFT code, 6 runs (110 atoms): 172 to 294 s each on 16 vCPUs (AMD EPYC, Intel Xeon).", "levels of the glass in our DFT code, once with HSE06 and twice with dielectric-dependent PBE0, 6 runs (110 atoms): 344 to 837 s each on 16 vCPUs (AMD EPYC, Intel Xeon).", "melt and quench of the film with PET-MAD, 16 runs (137 atoms): 1,818 to 2,913 s each on 4 vCPUs (AMD EPYC).", "relaxation of the sheet on the film with PET-MAD and D3, 16 runs (173 atoms): 175 to 677 s each on 4 vCPUs (AMD EPYC, Intel Xeon).", "r²SCAN+rVV10 relaxation of the stack in our DFT code, 16 runs (173 atoms): 71 to 348 s each on 16 vCPUs (AMD EPYC, Intel Xeon)."]}